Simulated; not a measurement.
{"formula": "AgC6F5", "space_group": "Cmcm", "property": "Seebeck coefficient against doping and temperature", "of": {"carriers": "holes"}, "method": {"name": "Boltzmann equation at a constant relaxation time, on r²SCAN's bands with spin–orbit coupling and without rVV10", "program": "The DFT code and BoltzTraP2 26.3.1"}, "notes": ["BoltzTraP2 interpolated the bands from 266 k-points that symmetry leaves distinct, and misses further points near the edges by about 3 meV.", "Each mass is that of one parabolic band with as many holes and the same conductivity or Seebeck coefficient.", "While one sign of carrier conducts, the coefficient depends on how the relaxation time changes with energy, and not on its length. The second set of values has scattering in proportion to the density of states, which in doped crystals missed measurements by more, nearly always falling short, and sometimes had the wrong sign.", "The highest power factor is sought among the dopings of 10¹⁷ to 10²¹ per cm³ that give the coefficient the carriers' own sign, and leave the Fermi level within 0.5 eV of the gap.", "Doping only moves the Fermi level in the static crystal's bands, which is crude at 10²¹ per cm³. Phonon drag and polarons are left out, and whether the crystal can be so doped or so heated isn't calculated.", "The remaining notes are on the crystal's structure and ground state.", "r²SCAN+rVV10 puts Cu's and Ag's filled d levels too high, so such a compound's gap is typically 1 to 2 eV too narrow, and can close."], "caution": "Some of these results are doubtful; see the notes after them.", "values": {"net_doping_per_cm3": [1e+18, 1e+19, 1e+20, 1e+21], "seebeck_coefficient_microvolt_per_K": {"300 K": [549, 352, 169, 37], "600 K": [636, 438, 243, 67], "900 K": [676, 478, 281, 92]}, "seebeck_coefficient_with_scattering_by_density_of_states_microvolt_per_K": {"300 K": [492, 297, 120, 19], "600 K": [584, 387, 196, 47], "900 K": [635, 437, 242, 69]}, "seebeck_coefficient_by_axis_microvolt_per_K": {"a": {"300 K": [531, 333, 142, 5], "600 K": [596, 398, 202, 53], "900 K": [660, 462, 269, 156]}, "b": {"300 K": [546, 350, 166, 22], "600 K": [625, 427, 231, 36], "900 K": [656, 457, 259, 52]}, "c": {"300 K": [554, 357, 175, 50], "600 K": [649, 451, 257, 89], "900 K": [695, 497, 300, 113]}}, "conductivity_over_relaxation_time_1e18_per_ohm_m_s": {"300 K": [0.028, 0.28, 2.7, 21], "600 K": [0.025, 0.25, 2.4, 19], "900 K": [0.021, 0.21, 2.1, 16]}, "conductivity_over_relaxation_time_by_axis_1e18_per_ohm_m_s": {"a": {"300 K": [0.0033, 0.032, 0.3, 0.97], "600 K": [0.0023, 0.023, 0.21, 0.94], "900 K": [0.0017, 0.017, 0.16, 1.0]}, "b": {"300 K": [0.042, 0.42, 4.0, 28], "600 K": [0.036, 0.36, 3.5, 23], "900 K": [0.029, 0.29, 2.8, 18]}, "c": {"300 K": [0.038, 0.37, 3.7, 34], "600 K": [0.036, 0.36, 3.6, 33], "900 K": [0.034, 0.34, 3.3, 30]}}, "fermi_level_below_the_valence_band_top_eV": {"300 K": [-0.1, -0.04, 0.04, 0.21], "600 K": [-0.26, -0.14, -0.01, 0.2], "900 K": [-0.44, -0.26, -0.07, 0.18]}, "conductivity_mass_in_electron_masses": {"300 K": [1.0, 1.0, 1.1, 1.4], "600 K": [1.1, 1.1, 1.2, 1.5], "900 K": [1.3, 1.3, 1.4, 1.7]}, "seebeck_mass_in_electron_masses": {"300 K": [1.5, 1.5, 1.6, 1.2], "600 K": [1.5, 1.5, 1.5, 1.1], "900 K": [1.4, 1.4, 1.4, 1.1]}, "highest_power_factor_over_relaxation_time_1e10_W_per_m_K2_s": {"300 K": 8.0, "600 K": 17, "900 K": 21}, "doping_at_that_power_factor_per_cm3": {"300 K": 2e+20, "600 K": 3e+20, "900 K": 3e+20}, "seebeck_coefficient_at_that_power_factor_microvolt_per_K": {"300 K": 130, "600 K": 167, "900 K": 181}, "gap_of_these_bands_eV": 3.15}, "structure": {"cell": {"a": 9.677, "b": 11.279, "c": 5.517}, "sites": [["Ag", "4a", 0, 0, 0], ["C", "4c", 0, 0.1503, 0.25], ["C", "4c", 0, 0.4008, 0.25], ["C", "8g", 0.1216, 0.2168, 0.25], ["C", "8g", 0.1239, 0.3393, 0.25], ["F", "4c", 0, 0.5186, 0.25], ["F", "8g", 0.2429, 0.3996, 0.25], ["F", "8g", 0.245, 0.1619, 0.25]], "relaxed_in": "r²SCAN+rVV10", "starting_structure": "a measured one from the Crystallography Open Database"}, "ground_state": {"method": "r²SCAN+rVV10", "program": "dft", "energy_above_hull_meV_per_atom": 391, "magnetic_order": "none"}, "notes_on_the_results": {"notes": ["The bands have a gap of 3.15 eV, against a gap of 3.17 eV without spin–orbit coupling.", "Within 0.3 eV of their top, the valence bands have maxima at the zone-boundary point k = (0, 1, 0) (one valley). Here k is in the reciprocal axes of the conventional cell. Valleys with a barrier of under 15 meV between them count as one.", "The values without an axis are for grains of all orientations side by side. It can conduct under 5% as well along a as it does at best, so the coefficient there is of little use."], "on_the_method": {"known_error": "In our only tests with gaps over 1 eV in r²SCAN, on three oxides and TiCoSb, whose gaps reach 2.2 eV, it fell short of all 14 measured coefficients, typically by a third."}}, "run_times": {"this_property": ["r²SCAN single point, 2 runs (24 atoms): 12 s (32 k-points) and 21 s (128 k-points) on 4 vCPUs (AMD EPYC).", "r²SCAN single point with band energies (24 atoms, 32 k-points, bands at 56 k-points): 11 s on 16 vCPUs (AMD EPYC).", "r²SCAN single point with band energies, 2 runs (24 atoms, 32 k-points): 14 s (bands at 15 k-points) and 16 s (bands at 21 k-points) on 4 vCPUs (AMD EPYC).", "r²SCAN+SOC single point with band energies, 3 runs (24 atoms, 32 k-points): from 21 s (bands at 33 k-points) to 73 s (bands at 172 k-points) on 16 vCPUs (AMD EPYC), summing to 2.4 min.", "BoltzTraP2, band interpolation and Boltzmann transport (24 atoms, 11 bands, 266 irreducible k-points): 4 s on 4 vCPUs (Intel Xeon).", "BoltzTraP2, band interpolation and search for valleys (24 atoms, 11 bands, 266 irreducible k-points): 2 s on 4 vCPUs (Intel Xeon).", "Together these used 46 vCPU-minutes."]}}